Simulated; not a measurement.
{"series": "Permittivity and gap: anatase TiO₂ with n times 1 Sc for Ti and 1 Cl for O, in the lowest arrangement found, stress-free", "what_changes": "the share", "about": "These values are gathered from the members' own records, and the series may have further members that aren't given here. A pair of members is compared in the methods that have both. The methods disagree on it if two put it in opposite orders, each by more than any stated margin, and it's otherwise too close to tell if one is within that margin. Signs are counted likewise. A percentage is null where the mean size is within the margin. Agreement between methods doesn't show that they're right.", "quantities": [{"quantity": "1000 over the mean static permittivity", "methods_and_checks": [{"for": ["n = 0"], "about": "DFT in VASP at 0 K, in small ordered cells, from structures that the learned potential PET-MAD proposed. Each functional has its own relaxations. A ferroelectric cell's permittivity is that of one frozen domain. So a dopant or strain that makes it more polar can lower it here, and yet raise it at room temperature, by bringing the Curie point nearer. No such permittivity has a check against measurements. Of the checks against measurements that bear on such cells, r²SCAN+rVV10 passed 1 and missed 2, as the members' records say."}, {"for": ["n = 1 in 16 formula units, Ti₁₅ScO₃₁Cl", "n = 1 in 8 formula units, Ti₇ScO₁₅Cl", "n = 2 in 8 formula units, Ti₆Sc₂O₁₄Cl₂"], "about": "DFT in VASP at 0 K, in small ordered cells, from structures that the learned potential PET-MAD proposed. Each functional has its own relaxations. A ferroelectric cell's permittivity is that of one frozen domain. So a dopant or strain that makes it more polar can lower it here, and yet raise it at room temperature, by bringing the Curie point nearer. No such permittivity has a check against measurements. Of the checks against measurements that bear on such cells, r²SCAN+rVV10 passed 1 and missed 3, as the members' records say. It missed the check of changes with doping and alloying. A doped cell is one arrangement in one shape of cell, either of which can decide the sign of a change."}], "members": [{"member": "n = 0", "r²SCAN+rVV10": 21.0, "PBEsol": 19.3, "LDA": 22.4}, {"member": "n = 1 in 16 formula units, Ti₁₅ScO₃₁Cl", "note": "By formal charges, its ions' shifts give a polarisation in µC/cm² of 5.2 in r²SCAN+rVV10, 5.3 in PBEsol and 5.1 in the LDA. Its own record lists a doubt.", "r²SCAN+rVV10": 19.7, "PBEsol": 17.1, "LDA": 22.5}, {"member": "n = 1 in 8 formula units, Ti₇ScO₁₅Cl", "note": "By formal charges, its ions' shifts give a polarisation in µC/cm² of 9.1 in r²SCAN+rVV10, 9.1 in PBEsol and 8.3 in the LDA. Its own record lists a doubt.", "r²SCAN+rVV10": 12.5, "PBEsol": 16.7, "LDA": 14.3}, {"member": "n = 2 in 8 formula units, Ti₆Sc₂O₁₄Cl₂", "note": "By formal charges, its ions' shifts give a polarisation in µC/cm² of 3.9 in r²SCAN+rVV10, 3.5 in PBEsol and 0 in the LDA. The anatase cell ends in a different form in each functional, so their values are for different structures, in which some distances differ by about 1.8 Å or more, even at one volume. Its own record lists a doubt.", "r²SCAN+rVV10": 36.4, "PBEsol": 40.6, "LDA": 23.4}], "agreement": {"margin": 0.4, "all methods": {"on_each_member's_sign": {"agree": 4, "disagree": 0}, "on_each_pair's_order": {"agree": 4, "disagree": 0, "too_close_to_tell": 2}}, "PBEsol against r²SCAN+rVV10": {"on_each_member's_sign": {"agree": 4, "disagree": 0}, "on_each_pair's_order": {"agree": 5, "disagree": 0, "too_close_to_tell": 1}, "mean_difference": 1.03, "mean_absolute_difference_as_percent_of_the_mean_size": 14.2, "mean_absolute_difference_in_changes_between_members_as_percent_of_their_mean_size": 36.0}, "LDA against r²SCAN+rVV10": {"on_each_member's_sign": {"agree": 4, "disagree": 0}, "on_each_pair's_order": {"agree": 5, "disagree": 0, "too_close_to_tell": 1}, "mean_difference": -1.75, "mean_absolute_difference_as_percent_of_the_mean_size": 21.2, "mean_absolute_difference_in_changes_between_members_as_percent_of_their_mean_size": 65.5}}}, {"quantity": "the permittivity between fields of ±1 MV/cm along the most polarisable axis", "methods_and_checks": [{"for": ["n = 0"], "about": "DFT in VASP at 0 K, in small ordered cells, from structures that the learned potential PET-MAD proposed. Each functional has its own relaxations. Of the checks against measurements that bear on such cells, r²SCAN+rVV10 passed none and missed 1, as the members' records say."}, {"for": ["n = 1 in 16 formula units, Ti₁₅ScO₃₁Cl", "n = 1 in 8 formula units, Ti₇ScO₁₅Cl", "n = 2 in 8 formula units, Ti₆Sc₂O₁₄Cl₂"], "about": "DFT in VASP at 0 K, in small ordered cells, from structures that the learned potential PET-MAD proposed. Each functional has its own relaxations. Of the checks against measurements that bear on such cells, r²SCAN+rVV10 passed none and missed 1, as the members' records say. A doped cell is one arrangement in one shape of cell, either of which can decide the sign of a change."}], "members": [{"member": "n = 0", "r²SCAN+rVV10": 57.3, "PBEsol": 62.6, "LDA": 53.1}, {"member": "n = 1 in 16 formula units, Ti₁₅ScO₃₁Cl", "note": "Its own record lists a doubt.", "r²SCAN+rVV10": 67.6, "PBEsol": 74.1, "LDA": 57.1}, {"member": "n = 1 in 8 formula units, Ti₇ScO₁₅Cl", "note": "The field switches it in r²SCAN+rVV10 and PBEsol. Its own record lists a doubt.", "r²SCAN+rVV10": 108.0, "PBEsol": 117.0, "LDA": 84.3}, {"member": "n = 2 in 8 formula units, Ti₆Sc₂O₁₄Cl₂", "note": "The anatase cell ends in a different form in each functional, so their values are for different structures, in which some distances differ by about 1.8 Å or more, even at one volume. Its own record lists a doubt.", "r²SCAN+rVV10": 36.8, "PBEsol": 38.1, "LDA": 74.7}], "agreement": {"margin": 2.5, "all methods": {"on_each_member's_sign": {"agree": 4, "disagree": 0}, "on_each_pair's_order": {"agree": 4, "disagree": 2}}, "PBEsol against r²SCAN+rVV10": {"on_each_member's_sign": {"agree": 4, "disagree": 0}, "on_each_pair's_order": {"agree": 6, "disagree": 0}, "mean_difference": 5.53, "mean_absolute_difference_as_percent_of_the_mean_size": 8.2, "mean_absolute_difference_in_changes_between_members_as_percent_of_their_mean_size": 10.9}, "LDA against r²SCAN+rVV10": {"on_each_member's_sign": {"agree": 4, "disagree": 0}, "on_each_pair's_order": {"agree": 4, "disagree": 2}, "mean_difference": -0.125, "mean_absolute_difference_as_percent_of_the_mean_size": 28.3, "mean_absolute_difference_in_changes_between_members_as_percent_of_their_mean_size": 85.4}}}, {"quantity": "the gap, in eV", "methods_and_checks": [{"for": ["n = 0"], "about": "DFT in VASP at 0 K, in small ordered cells, from structures that the learned potential PET-MAD proposed. Each functional has its own relaxations, but for the hybrids and any G₀W₀, which are on the r²SCAN+rVV10 structures. Of the checks against measurements that bear on such cells, HSE06 passed 1 and missed none, as the members' records say."}, {"for": ["n = 1 in 16 formula units, Ti₁₅ScO₃₁Cl", "n = 1 in 8 formula units, Ti₇ScO₁₅Cl", "n = 2 in 8 formula units, Ti₆Sc₂O₁₄Cl₂"], "about": "DFT in VASP at 0 K, in small ordered cells, from structures that the learned potential PET-MAD proposed. Each functional has its own relaxations, but for the hybrids and any G₀W₀, which are on the r²SCAN+rVV10 structures. Of the checks against measurements that bear on such cells, HSE06 passed 1 and missed none, as the members' records say. A doped cell is one arrangement in one shape of cell, either of which can decide the sign of a change."}], "members": [{"member": "n = 0", "r²SCAN+rVV10": 2.55, "PBEsol": 2.14, "LDA": 2.11, "HSE06": 3.69, "dielectric-dependent hybrid": 3.5, "G₀W₀": 3.91}, {"member": "n = 1 in 16 formula units, Ti₁₅ScO₃₁Cl", "note": "Its own record lists a doubt.", "r²SCAN+rVV10": 2.6, "PBEsol": 2.2, "LDA": 2.18, "HSE06": 3.75, "dielectric-dependent hybrid": 3.61}, {"member": "n = 1 in 8 formula units, Ti₇ScO₁₅Cl", "note": "Its own record lists a doubt.", "r²SCAN+rVV10": 2.58, "PBEsol": 2.19, "LDA": 2.14, "HSE06": 3.74, "dielectric-dependent hybrid": 3.65}, {"member": "n = 2 in 8 formula units, Ti₆Sc₂O₁₄Cl₂", "note": "The anatase cell ends in a different form in each functional, so their values are for different structures, in which some distances differ by about 1.8 Å or more, even at one volume. Its own record lists a doubt.", "r²SCAN+rVV10": 2.9, "PBEsol": 2.53, "LDA": 2.34, "HSE06": 4.06, "dielectric-dependent hybrid": 4.31}], "agreement": {"margin": 0.02, "all methods": {"on_each_member's_sign": {"agree": 4, "disagree": 0}, "on_each_pair's_order": {"agree": 5, "disagree": 1}}, "PBEsol against r²SCAN+rVV10": {"on_each_member's_sign": {"agree": 4, "disagree": 0}, "on_each_pair's_order": {"agree": 5, "disagree": 0, "too_close_to_tell": 1}, "mean_difference": -0.392, "mean_absolute_difference_as_percent_of_the_mean_size": 14.8, "mean_absolute_difference_in_changes_between_members_as_percent_of_their_mean_size": 12.1}, "LDA against r²SCAN+rVV10": {"on_each_member's_sign": {"agree": 4, "disagree": 0}, "on_each_pair's_order": {"agree": 5, "disagree": 0, "too_close_to_tell": 1}, "mean_difference": -0.465, "mean_absolute_difference_as_percent_of_the_mean_size": 17.5, "mean_absolute_difference_in_changes_between_members_as_percent_of_their_mean_size": 39.3}, "HSE06 against r²SCAN+rVV10": {"on_each_member's_sign": {"agree": 4, "disagree": 0}, "on_each_pair's_order": {"agree": 5, "disagree": 0, "too_close_to_tell": 1}, "mean_difference": 1.15, "mean_absolute_difference_as_percent_of_the_mean_size": 43.4, "mean_absolute_difference_in_changes_between_members_as_percent_of_their_mean_size": 6.5}, "dielectric-dependent hybrid against r²SCAN+rVV10": {"on_each_member's_sign": {"agree": 4, "disagree": 0}, "on_each_pair's_order": {"agree": 5, "disagree": 0, "too_close_to_tell": 1}, "mean_difference": 1.11, "mean_absolute_difference_as_percent_of_the_mean_size": 41.8, "mean_absolute_difference_in_changes_between_members_as_percent_of_their_mean_size": 134.6}}}]}